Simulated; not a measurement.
{"formula": "Y6C2Bi3", "space_group": "I4/mmm", "property": "orbital make-up of the electronic states", "method": {"name": "r²SCAN+rVV10, with Löwdin's projections of the states", "program": "our DFT code", "known_error": "In our tests on 61 crystals, our DFT code and VASP agreed within 0.05 eV on a centre and 1 point on a share nine times in ten, but another choice of orbitals often changes a share by 10 to 60% of itself, and typically moves a centre by 0.1 eV, or by 0.3 for an early metal's d and 0.7 for a metal's p."}, "notes": ["Our DFT code projects the states on free atoms' orbitals, made orthogonal by Löwdin's method, and our own script averages over energy, so counts and shares are approximate.", "A shell's centre is the mean energy of the middle 80% of its filled states, over all its element's atoms, and its marks are the means around their 10% and 90% points. Its count includes its share of the bonds, so a formally empty shell has one too.", "Energies are from the Fermi level, and states are counted down to −17 eV. A shell may have gaps between its marks, so its centre is a mean and needn't be a level. Weight in a distant band can pull a mark far out, and the centre too.", "Densities of states are of both spins, and are converged to about 5%, except beside narrow peaks and in dips. Those at the Fermi level are averaged over about 0.1 eV, so beside a steep edge they take in its tail.", "The rest of the states lies in shells that aren't named, such as most elements' outer s, or in no orbital, as between the atoms. Most metals' empty p shells aren't projected on, so their neighbours' counts and shares take in part of that weight.", "The d shell of Y is wide enough to take in part of the neighbours' states, so its weight in the filled states and at the Fermi level can be too high.", "These states are calculated without spin–orbit coupling, which would split Bi 6p."], "values": {"filled_shells": {"Y 4d": {"electrons_per_atom": 1.9, "centre_eV": null, "lower_mark_eV": null, "upper_mark_eV": -0.9}, "C 2p": {"electrons_per_atom": 3.3, "centre_eV": -2.18, "lower_mark_eV": -3.7, "upper_mark_eV": -1.2}, "Bi 6s": {"electrons_per_atom": 1.6, "centre_eV": -11.43, "lower_mark_eV": -11.7, "upper_mark_eV": -10.9}, "Bi 6p": {"electrons_per_atom": 3.9, "centre_eV": -2.97, "lower_mark_eV": -4.2, "upper_mark_eV": -1.8}}, "states_at_the_fermi_level_per_eV_per_atom": 0.32, "mean_states_per_eV_per_atom_in_ranges_from_the_fermi_level": {"−1.5 to 0 eV": 0.26, "−0.3 to 0 eV": 0.26, "0 to 0.3 eV": 0.37, "0 to 1.5 eV": 0.61}, "shares_at_the_fermi_level_percent": {"Y 4d": 82, "Bi 6p": 8, "C 2p": 5, "Bi 6s": 1, "the rest": 5}, "states_at_the_fermi_level_per_eV_per_atom_of_its_element": {"Y 4d": 0.47, "C 2p": 0.084, "Bi 6s": 0.007, "Bi 6p": 0.088}}, "structure": {"cell": {"a": 4.765, "c": 25.356}, "sites": [["Y", "4e", 0, 0, 0.3091], ["Y", "8g", 0, 0.5, 0.0848], ["C", "4e", 0, 0, 0.398], ["Bi", "2a", 0, 0, 0], ["Bi", "4e", 0, 0, 0.181]], "relaxed_in": "r²SCAN+rVV10", "starting_structure": "a calculated one from the Alexandria database"}, "ground_state": {"method": "r²SCAN+rVV10", "program": "our DFT code", "energy_above_hull_meV_per_atom": 21, "magnetic_order": "none"}, "notes_on_the_results": {"notes": ["Part of Y 4d lies far down, among the s bands, which pull its lower mark down to −8.5 eV, and can pull its centre too, which comes out at −2.91 eV, so neither is given as a value.", "Within 1.5 eV of the Fermi level the density of states, per eV and atom and averaged over about 0.1 eV, is highest (1.06) at +1.45 eV. Within 1.5 eV of the Fermi level it is lowest (0.053) at −0.50 eV."]}, "run_times": {"this_property": ["Our DFT code, r²SCAN+rVV10 single point with density of states (11 atoms, 8×8×8 k-mesh, 14×14×14 k-mesh for the density of states): 35 s on 16 vCPUs (AMD EPYC)."]}}